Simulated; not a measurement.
{"formula": "SrPtWO6", "space_group": "P312", "property": "electronic permittivity and Born charges", "method": {"name": "HSE06 perturbation theory, with the ions held, on the structure from r²SCAN", "program": "dft", "known_error": "In our tests of HSE06 on 19 crystals without moments, the electronic permittivity was typically 2% from the measured one, and at worst 35% too low."}, "notes": ["The indices and the reflectance, at normal incidence, hold well below the gap and above the vibrations, and the polarisability is by Clausius and Mossotti's relation. A single permittivity is a mean over directions, and the single index and the reflectance follow from the mean electronic permittivity. The principal indices are listed lowest first, and the birefringence is their spread.", "Tensors have x along a and y in the plane of a and b, and a Born tensor is that of the atom at its site's listed position, with a row for each direction of the field.", "The structure's stability wasn't tested in HSE06.", "The values leave out spin–orbit coupling.", "The remaining notes are on the crystal's structure and ground state.", "In our tests on compounds of Rh, Ir, Pd, Pt or Au with oxygen or a halogen, the gap in r²SCAN was typically 30 to 50% narrower than HSE06's, which may itself be too wide.", "With spin–orbit coupling a gap in r²SCAN is usually too narrow, so it needn't be nearer the real one than the gap without."], "values": {"electronic_permittivity": 4.4, "refractive_index": 2.1, "principal_refractive_indices": [1.752, 2.249, 2.249], "birefringence": 0.497, "reflectance_below_the_gap": 0.125, "electronic_polarisability_Å3_per_formula_unit": 16.1, "electronic_permittivity_tensor": [[5.06, 0, 0], [0, 5.06, 0], [0, 0, 3.07]], "born_charges_e": [{"site": "Sr", "mean": 2.86, "tensor": [[2.57, 0, 0], [0, 2.57, 0], [0, 0, 3.44]]}, {"site": "Pt", "mean": 3.21, "tensor": [[4.2, 0, 0], [0, 4.2, 0], [0, 0, 1.24]]}, {"site": "W", "mean": 6.8, "tensor": [[8.25, 0, 0], [0, 8.25, 0], [0, 0, 3.91]]}, {"site": "O", "mean": -2.15, "tensor": [[-1.4, 0.38, -0.67], [-0.43, -3.61, -0.64], [-0.59, -0.27, -1.43]]}]}, "structure": {"cell": {"a": 5.254, "c": 5.322}, "sites": [["Sr", "1a", 0, 0, 0], ["Pt", "1d", "1/3", "2/3", 0.5], ["W", "1f", "2/3", "1/3", 0.5], ["O", "6l", 0.3813, 0.0127, 0.2984]], "relaxed_in": "r²SCAN", "starting_structure": "a calculated one from the Alexandria database"}, "ground_state": {"method": "r²SCAN", "program": "dft", "energy_above_hull_meV_per_atom": 115, "magnetic_order": "none"}, "run_times": {"this_property": ["HSE06 single point (9 atoms, 4×4×4 k-mesh): 9 s on 16 vCPUs (Intel Xeon).", "HSE06 DFPT permittivity and Born charges with their ground state (9 atoms, 4×4×4 k-mesh, further k-points of its own for the field's response): 25 s on 16 vCPUs (Intel Xeon).", "Together these used 9.1 vCPU-minutes."]}}